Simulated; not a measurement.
{"formula": "Sc2Cr4Ga3C3", "space_group": "C2/c", "property": "electric field gradients and quadrupole couplings", "method": {"name": "r²SCAN", "program": "dft", "known_error": "In our tests on 74 crystals, none a known magnet or with a U, 83 quadrupole couplings lay typically 10% from the measured ones, but small ones can be far off, and in four salts with nearly degenerate d orbitals Fe's Mössbauer splittings were mostly 1.6 to 3 times too large."}, "notes": ["The gradients are for atoms at rest. Vzz is the tensor's principal value of largest size. A coupling is the size of eQVzz/h, for the isotope's tabulated quadrupole moment Q (Stone, IAEA, INDC(NDS)-0833, 2021). A site's number counts its element's sites in the structure's order.", "The gradients are those of the magnetic state, whose order, uneven filling of the orbitals or slight distortion can give a site a gradient or an asymmetry that the structure's symmetry forbids. Where it makes a site's atoms differ, the largest is given. An NQR line leaves out the hyperfine field of that order, which would split it.", "The remaining notes are on the crystal's structure and ground state.", "r²SCAN can give a metal moments that are too large, or that the real one lacks, and can choose the wrong order."], "caution": "Some of these results are doubtful; see the notes after them.", "values": {"sites": {"Sc": {"Vzz_1e21_V_per_m2": -1.09, "asymmetry": 0.77, "isotope": "45Sc", "quadrupole_coupling_size_MHz": 5.81, "highest_NQR_line_MHz": 1.17}, "Cr1": {"Vzz_1e21_V_per_m2": -1.79, "asymmetry": 0.78, "isotope": "53Cr", "quadrupole_coupling_size_MHz": 6.48, "highest_NQR_line_MHz": 3.55}, "Cr2": {"Vzz_1e21_V_per_m2": -1.72, "asymmetry": 0.7, "isotope": "53Cr", "quadrupole_coupling_size_MHz": 6.23, "highest_NQR_line_MHz": 3.36}, "Ga1": {"Vzz_1e21_V_per_m2": -9.69, "asymmetry": 0.05, "Vzz_axis": "at 89° to its shortest bond (to Ga)", "isotope": "69Ga", "quadrupole_coupling_size_MHz": 40.1, "highest_NQR_line_MHz": 20.0}, "Ga2": {"Vzz_1e21_V_per_m2": -10.3, "asymmetry": 0.06, "Vzz_axis": "at 90° to its shortest bond (to Ga)", "isotope": "69Ga", "quadrupole_coupling_size_MHz": 42.7, "highest_NQR_line_MHz": 21.4}, "C1": {"Vzz_1e21_V_per_m2": 0.56, "asymmetry": 0.04}, "C2": {"Vzz_1e21_V_per_m2": 0.53, "asymmetry": 0.93}}}, "structure": {"cell": {"a": 9.04, "b": 5.225, "c": 13.154, "beta": 103.39}, "sites": [["Sc", "8f", 0.0424, 0.0799, 0.8893], ["Cr", "8f", 0.1087, 0.4068, 0.0763], ["Cr", "8f", 0.2296, 0.4213, 0.4237], ["Ga", "4e", 0, 0.4448, 0.25], ["Ga", "8f", 0.2369, 0.1522, 0.2513], ["C", "4c", 0.25, 0.25, 0], ["C", "8f", 0.0867, 0.2604, 0.4999]], "relaxed_in": "r²SCAN", "starting_structure": "a calculated one from the Open Quantum Materials Database"}, "ground_state": {"method": "r²SCAN", "program": "dft", "energy_above_hull_meV_per_atom": 0, "magnetic_order": "antiferromagnetic"}, "notes_on_the_results": {"notes": ["By Löwdin's projections, Ga1's p orbital along the axis of Vzz holds 1.01 electrons, and the two across it 0.74 each on average; Ga2's p orbital along the axis of Vzz holds 1.02 electrons, and the two across it 0.74 each on average. These counts move charge from anions to cations, so they compare only between sites with like neighbours, and to about 0.03 electron. In our tests such counts followed large changes of a gradient, but not always those of about 10%.", "At Sc, Cr1, Cr2, C1 and C2, a coarser mesh of k-points may change the gradient by up to a quarter, or by 0.04 × 10²¹ V/m² where it is small.", "Where the asymmetry is near 1, Vzz's sign and axis say little."]}, "run_times": {"this_property": ["r²SCAN single point with electric field gradients, 2 runs (24 atoms, spin-polarised): 3.8 min (297 k-points) and 4.7 min (676 k-points) on 16 vCPUs (AMD EPYC).", "r²SCAN single point (24 atoms, 297 k-points, spin-polarised): 2.7 min on 16 vCPUs (AMD EPYC).", "Together these used 3.0 vCPU-hours."]}}